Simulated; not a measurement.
{"formula": "Mn2ZnAs2", "space_group": "C2", "property": "a calculation that gave no result", "of": "the paramagnet's gap, local moment and mass enhancement, from its frontier d bands alone", "method": {"name": "DMFT on the frontier bands, starting from the crystal as relaxed in r²SCAN", "program": "Quantum ESPRESSO 7.5", "settings": {"bands": "r2scan", "kelvin": 600}, "in_general": "Dynamical mean-field theory, by quantum Monte Carlo without magnetic order, on only the r²SCAN d bands at the Fermi level, which must stand apart. U and J come from the constrained RPA, raised by 15% (PBEsol's by 30%) where only some d orbitals count. Only density–density terms are kept. Correlations between atoms, spin–orbit coupling and other bands, which may narrow a gap, are left out. Quantum ESPRESSO gives the bands, our DFT code U and J, w2dynamics the impurity's solution, and TRIQS the lattice sums. Our own scripts choose the bands, run the loop, fit the self-energy, and derive gaps, masses and γ.", "caveats": ["This follows a structure of 1991, with all the Zn in octahedra. The real crystal may have Zn and Mn mixed."]}, "notes": ["Its times may leave out other runs that it had begun."], "structure": {"cell": {"a": 6.626, "b": 4.449, "c": 6.719, "beta": 100.05}, "sites": [["Mn", "4c", 0.1672, 0, 0.3729], ["Zn", "2a", 0, 0.2421, 0], ["As", "4c", 0.2207, 0.013, 0.7603]], "relaxed_in": "r²SCAN", "starting_structure": "a calculated one from the Materials Project"}, "notes_on_the_results": {"notes": ["In r²SCAN without spin, other bands cross Mn's d bands or pass the Fermi level beside them, and this tool doesn't disentangle bands, so neither some of the d orbitals nor all five can be treated alone. Its states at the Fermi level are mostly of four d orbitals. Bands from beneath, largely Mn's other d states, cross or mix with their bands in 7% of the zone, about 0.3 eV above the Fermi level. Bands from above, largely Mn's other d states, cross or mix with their bands in 90% of the zone, near the Fermi level. Bands from above, with little of Mn's d character, cross or mix with all five orbitals' bands in 1% of the zone."]}, "run_times": {"this_calculation": ["Quantum ESPRESSO, r²SCAN ground state and orbital-projected bands (5 atoms): 3.8 min on 16 vCPUs (AMD EPYC)."]}}